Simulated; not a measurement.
{"formula": "HgIn2Te4", "space_group": "I-42m", "property": "relaxed structure and ground state", "method": {"name": "PBE", "program": "VASP 6.6.1", "in_general": "The crystal is relaxed with density functional theory in VASP, a plane-wave PAW code, using PBE, a GGA functional, with spin. DFT starts from a learned potential's guess (PET-MAD or PET-OMat) where that lies near the starting structure, and from the starting structure too where the guess goes far. A few collinear magnetic orders are tried wherever a moment survives, and the relaxation keeps the starting symmetry unless such an order lowers it. All this is at 0 K, for perfectly ordered crystals, without zero-point energy, spin–orbit coupling, a Hubbard U or long-range dispersion forces. VASP gives the energies, forces and stresses, and our own optimiser moves the atoms and the cell, with the stress corrected for the finite cutoff.", "caveats": ["Spin–orbit coupling, which is left out, may narrow or close this gap. In our tests on 257 tellurides, pooled over methods from PBE and r²SCAN to hybrids and G₀W₀, it took 0.2 eV off the gap in the median, and up to 0.6.", "Two orderings of Hg and In have been reported. This is the one in I-42m, and the one in I-4 is calculated apart."]}, "structure": {"cell": {"a": 6.319, "c": 12.955}, "sites": [["Hg", "2a", 0, 0, 0], ["In", "4d", 0, 0.5, 0.25], ["Te", "8i", 0.2781, 0.2781, 0.1142]], "relaxed_in": "PBE", "starting_structure": "a guess, made by ordering Hg and In as in a defect stannite, in the cell of an entry of the Crystallography Open Database", "before_relaxation": {"space_group": "I-42m", "cell": {"a": 6.186, "c": 12.37}, "sites": [["Hg", "2a", 0, 0, 0], ["In", "4d", 0, 0.5, 0.25], ["Te", "8i", 0.273, 0.273, 0.113]]}}, "values": {"volume_Å3_per_atom": 36.94, "density_g_per_cm3": 6.04, "formation_energy_eV_per_atom": -0.299, "band_gap_eV": 0.4, "least_direct_gap_eV": 0.4, "magnetic_order": "none"}, "notes_on_the_results": {"notes": ["Relaxed HgIn₂Te₄: space group I-42m, 7 atoms in the primitive cell, 36.94 Å³ per atom, 6.04 g/cm³", "Neighbours: Hg has 4 Te at 2.89 Å [HgTe₄ tetrahedron, angles 105 to 118°]. In has 4 Te at 2.85 Å [InTe₄ tetrahedron, angles 104 to 112°]. Te has 2 In at 2.85 Å and 1 Hg at 2.89 Å.", "Formation energy: −0.299 eV per atom, from simple cubic Hg (space group Pm-3m, not its usual form), tetragonal In (space group I4/mmm) and trigonal Te (space group P3_121).", "Magnetism: no moments survive from a start with parallel spins.", "Band gap (PBE): 0.40 eV, direct, at Γ. Spin–orbit coupling, which is left out, may narrow or close this gap. In our tests on 257 tellurides, pooled over methods from PBE and r²SCAN to hybrids and G₀W₀, it took 0.2 eV off the gap in the median, and up to 0.6."]}, "run_times": {"this_calculation": ["The learned potential PET-MAD, first guess at the structure, which DFT may not use (7 atoms): 16 s on 4 vCPUs (AMD EPYC).", "VASP, PBE single point, 2 runs (7 atoms): 31 s (16 k-points, spin-polarised, light settings) and 36 s (128 k-points) on 16 vCPUs (AMD EPYC).", "The learned potential PET-OMat, finite-difference Hessian to precondition DFT's relaxation, 2 runs (7 atoms): 10 to 11 s each on 4 vCPUs (AMD EPYC).", "VASP, PBE relaxation, 2 runs (7 atoms): 57 s (36 k-points, 4 steps) and 85 s (75 k-points, 3 steps) on 16 vCPUs (AMD EPYC).", "VASP, PBE single point with band energies (7 atoms, 75 k-points, bands at 93 k-points): 2.5 min on 16 vCPUs (AMD EPYC).", "Together these used 98 vCPU-minutes."]}}